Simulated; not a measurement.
{"formula": "Sr3(BO3)P", "space_group": "P6_3/mmc", "property": "vacancy", "of": {"defect": "O vacancy", "charge": 0}, "method": {"name": "r²SCAN supercell, relaxed in a fixed cell", "program": "dft", "known_error": "In 25 pure metals the vacancy's energy was 0.3 eV from the measured one on average and up to 1.1 eV off, and O's in twelve oxides 0.8 eV and up to 1.9; no alloy or metallic compound was checked, and of magnetic compounds only two oxides, whose O vacancies were 0.3 and 0.9 eV too high."}, "notes": ["It is in a supercell of 64 atoms that repeats every 10.5 Å.", "In the compound the chemical potential of O is at most its element's, and wherever it is lower, the vacancy costs less by as much.", "Only the neutral defect was calculated, though in a crystal with a gap a charged one may cost less.", "The remaining notes are on the crystal's structure and ground state.", "The gap in r²SCAN is typically 20 to 30% too narrow, by our tests."], "structure": {"cell": {"a": 5.262, "c": 12.742}, "sites": [["Sr", "2b", 0, 0, 0.25], ["Sr", "4f", "1/3", "2/3", 0.6009], ["B", "2c", "1/3", "2/3", 0.25], ["P", "2a", 0, 0, 0], ["O", "6h", 0.4845, 0.969, 0.25]], "relaxed_in": "r²SCAN", "starting_structure": "a measured one from the Crystallography Open Database"}, "values": {"formation_energy_with_its_atom_put_in_its_element_eV": 6.59, "the_same_with_no_atom_moved_eV": 6.67, "element_as": "O₂ molecules", "change_of_net_moment_muB": 0.0}, "ground_state": {"method": "r²SCAN", "program": "dft", "energy_above_hull_meV_per_atom": 0, "magnetic_order": "none"}, "notes_on_the_results": {"notes": ["Relaxing moves the nearest atom, B, by 0.12 Å inwards.", "The crystal's gap in r²SCAN is 2.57 eV, and the vacancy leaves 2.0 electrons in it, about 0.5 eV above the valence band.", "A learned potential (PET-OMat) gave DFT its first guess, and found no other low minimum by pushing the atoms around this vacancy."]}, "run_times": {"this_property": ["The learned potential PET-OMat, relaxations of a supercell with a vacancy (63 atoms, 1 defect position): 53 s on 16 vCPUs (Intel Xeon).", "r²SCAN relaxation in a fixed cell, 2 runs (2×2×2 k-mesh): 21 s (64 atoms, 5 steps) and 23 s (63 atoms, 7 steps) on 16 vCPUs (AMD EPYC).", "r²SCAN single point, 3 runs (63 atoms): from 25 s (2×2×2 k-mesh, spin-polarised) to 29 s (3×3×3 k-mesh) on 16 vCPUs (AMD EPYC), summing to 81 s.", "r²SCAN single point, 2 runs: 8 s (16 atoms, 108 k-points) and 52 s (63 atoms, 2×2×2 k-mesh) on 4 vCPUs (AMD EPYC).", "r²SCAN single point (16 atoms, 32 k-points): 10 s on 4 vCPUs (AMD EPYC).", "Together these used 52 vCPU-minutes.", "Its runs, timed or not, include those on the perfect crystal, but not any shared ones behind its element's energy."]}}